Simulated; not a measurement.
{"formula": "K2Sb(SO4)F3", "space_group": "P2_12_12_1", "property": "refractive index and optical absorption", "method": {"name": "r²SCAN by independent particles, moved to HSE06's gap, without excitons, local fields, phonons or spin–orbit coupling", "program": "dft", "known_error": "In our tests on 54 crystals with direct gaps over 1.2 eV, it missed the refractive index measured below the gap by 3% on average, while Abbe numbers were about a quarter too high, and absorption near the edge was often only half the measured."}, "notes": ["The onsets share the error of HSE06's gap. In our tests on 19 crystals other than halides to which it gave over 6 eV, HSE06 missed the measured gap, mostly an edge of absorption, by 0.65 eV on average, and was usually too narrow.", "Coordinates of k are in the reciprocal axes of the conventional cell.", "The remaining notes are on the crystal's structure and ground state.", "The gap in r²SCAN is typically 20 to 30% too narrow, by our tests."], "caution": "Some of these results are doubtful; see the notes after them.", "structure": {"cell": {"a": 5.675, "b": 9.027, "c": 14.023}, "sites": [["K", "4a", 0.004, 0.0007, 0.1886], ["K", "4a", 0.0213, 0.8178, 0.8873], ["Sb", "4a", 0.0295, 0.4432, 0.0236], ["S", "4a", 0.0299, 0.7041, 0.6597], ["O", "4a", 0.0824, 0.62, 0.5694], ["O", "4a", 0.0837, 0.348, 0.8688], ["O", "4a", 0.1351, 0.1184, 0.7824], ["O", "4a", 0.2505, 0.7339, 0.7112], ["F", "4a", 0.0493, 0.5959, 0.1284], ["F", "4a", 0.2128, 0.0781, 0.5355], ["F", "4a", 0.2422, 0.5828, 0.9599]], "relaxed_in": "r²SCAN", "starting_structure": "a measured one from the Crystallography Open Database"}, "values": {"refractive_index_at_long_wavelengths": 1.59, "electronic_permittivity": 2.52, "refractive_index_at_589_nm": 1.61, "refractive_index_at_589_nm_by_polarisation": {"along a": 1.62, "along b": 1.58, "along c": 1.62}, "birefringence_at_long_wavelengths": 0.04, "birefringence_at_589_nm": 0.045, "abbe_number": 47, "onset_of_direct_absorption_at_1_per_μm_eV": 6.28, "onset_above_band_gap_eV": 0.03, "onset_of_direct_absorption_at_10_per_μm_eV": 6.28, "direct_absorption_at_589_nm_per_μm": 0, "efficiency_of_an_ideal_solar_cell_0.5_μm_thick_by_direct_absorption_percent": 0.0}, "ground_state": {"method": "r²SCAN", "program": "dft", "energy_above_hull_meV_per_atom": 0, "magnetic_order": "none"}, "notes_on_the_results": {"notes": ["Every transition is moved up by 0.89 eV, which makes the least direct gap 6.28 eV, as in HSE06. The band gap in HSE06 is 6.25 eV, and without phonons nothing is absorbed between the two.", "The transition across r²SCAN's least direct gap, at the zone-boundary point k = (0.5, 0, 0.5), is allowed: its Kane energy 2|p|²/m is 1.86 eV, as a mean over polarisations (5.3 along a, 0.00 along b and 0.32 along c). Several states lie at each end, and the Kane energy is summed over those at one end. Another strong transition lies only 0.14 eV higher, and isn't counted.", "Up to 13 eV, the mean ε₂, smoothed by 0.1 eV, has 5 peaks, of which the lowest in energy and the most prominent are 2.0 at 6.4 eV, 2.3 at 7.3 eV, 1.8 at 7.9 eV and 2.6 at 10.8 eV.", "Spin–orbit coupling, which is left out, narrows the least direct gap by 0.06 eV, and may move the onsets by as much."]}, "run_times": {"this_property": ["HSE06 single point with band energies (44 atoms, 8 k-points, bands at 5 k-points): 47 s on 32 vCPUs (AMD EPYC).", "r²SCAN single point with independent-particle optics (44 atoms, 30 k-points, 314 bands, k·p interpolation between the k-points): 68 s on 16 vCPUs (AMD EPYC).", "r²SCAN single point with independent-particle optics (44 atoms, 30 k-points, 1 k-point for the optics, 89 empty bands): 52 s on 16 vCPUs (AMD EPYC).", "Together these used 57 vCPU-minutes."]}}